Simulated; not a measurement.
{"material": "Zr₂Rh on 3C-SiC(110)", "family": "contacts to silicon carbide", "design": {"semiconductor": "3C-SiC", "face": "(110)", "contact": "Zr2Rh"}, "name": "Zr₂Rh on 3C-SiC(110)", "semiconductor": "3C-SiC", "semiconductor_face": "(110)", "contact": "Zr2Rh", "contact_structure": "relaxed from COD 1524522", "contact_space_group": "I4/mcm", "spin": "none, so any magnetic order is left out", "terminating_element": null, "segregated_element": null, "method": "Periodic cells of alternating semiconductor and contact, each with two interfaces and its own orientation of the contact, which takes the strain. The learned potential PET-MAD chose each cell's endings and arrangement. Our DFT code then relaxed all but the semiconductor's middle in r²SCAN (PAW, 480 eV). A barrier joins r²SCAN's Fermi level to the bulk's HSE06 band edges through the electrostatic potential in that middle, with spin–orbit coupling in the valence edge. It and the interface energy are means of the cell's two interfaces. The interface energy is against the bulk semiconductor and the strained contact, whose strain energy is the learned potential's, at the chemical potentials given, which are in the middle of any range that is left free, and against the pure element for any added atoms. That with no reservoir has each cell at the potentials that favour it least, of those that the two crystals allow. A relaxation has settled once its forces are under 0.12 eV/Å and the next step promises under 0.03 eV, or once they are under 0.35 eV/Å and two steps have gained under 0.03 eV.", "check_against_measurements": {"summary": "This method failed its comparison with measurements on such contacts. Against 8 published barriers of cleanly laid or reacted contacts on bare 6H-SiC, it was 0.39 eV off (root mean square), and 0.18 eV too high on average. Seven more, on oxygen-covered 3C-SiC, were 0.71 eV too low. Over all 15, the difference between two contacts was 0.51 eV off, which is worse than the 0.41 eV of predicting none, and had the right sign in only 12 of 23 pairs that differ by 0.2 eV or more. Most compounds, and interface energies, are unchecked. The calculated gaps are 0.11 to 0.14 eV under the measured ones in Hara's thesis (Kyoto University). So these values are this method's, and aren't known to be a real contact's.", "properties": {}}, "notes": ["with one cell, the barrier is that of the arrangement found, and another search could give a different one", "every interface is clean and at 0 K; the search lets the outer 3 to 4 Å of each crystal mix, which for a reactive metal can take up most or all of the contact, as that may be only 11 Å thick", "the search is short and can miss the lowest arrangement, and the barriers have no image lowering or band bending", "the k-mesh is shifted to leave out the zone's centre, so states at a band's very edge aren't sampled; a negative barrier means that the Fermi level lies in the band, and its size is rough", "VASP supplied the band edges' small steps from the k-mesh to the true extrema, and the spin–orbit shift"], "electron_barrier_eV": 0.6, "hole_barrier_eV": 1.62, "hse06_band_gap_eV": 2.22, "interface_energy_J_per_m2": 1.27, "interface_energy_with_no_reservoir_J_per_m2": 1.78, "values_are": "means over the cells", "cells_without_a_result": 0, "barrier_standard_error_eV": 0.27, "barrier_standard_error_is": "from the 0.27 eV by which such a contact's cells usually scatter", "chemical_potentials_against_the_elements_eV": {"Si": -0.36, "C": -0.36, "Zr": -0.44, "Rh": -0.89}, "cells": [{"contact_face": "(101)", "contact_strains_percent": [1.1, -5.1], "area_angstrom2": 26.8, "formula": "C27Rh7Si26Zr11", "electron_barrier_eV": 0.6, "hole_barrier_eV": 1.62, "interface_energy_J_per_m2": 1.27, "rough_electron_barriers_at_the_semiconductors_upper_and_lower_faces_from_the_field_in_its_middle_eV": [0.69, 0.51], "k_mesh": [6, 6, 1], "largest_force_eV_per_angstrom": 0.071, "relaxation_settled": true, "thickest_mixed_layer_angstrom": 0.0, "contact_atoms": 18, "contact_atoms_over_3.6_angstrom_from_the_semiconductors": 9, "structure_from_the_learned_potential": {"lattice_angstrom": [[3.079, 4.354, 0.0], [-3.079, 4.354, 0.0], [1.492, 0.511, 33.211]], "species": ["Zr", "Rh", "Zr", "Rh", "Rh", "Zr", "Zr", "C", "C", "Si", "C", "Si", "Si", "C", "Si", "C", "Si", "C", "Si", "C", "Si", "C", "Si", "C", "Si", "C", "Si", "C", "Si", "C", "Si", "C", "Si", "C", "Si", "C", "Si", "C", "Si", "C", "Si", "C", "Si", "C", "Si", "C", "Si", "Si", "C", "C", "C", "C", "Si", "Si", "Si", "C", "Si", "C", "C", "Si", "Rh", "Zr", "Zr", "Rh", "Zr", "Zr", "Rh", "Zr", "Zr", "Rh", "Zr"], "cartesian_positions_angstrom": [[1.836, 5.672, -12.977], [0.997, 3.185, -12.684], [-1.322, 4.643, -12.198], [0.062, 6.533, -11.078], [-0.29, 2.219, -10.499], [1.584, 4.193, -9.949], [-1.504, 5.316, -9.013], [-0.078, 3.518, -8.597], [0.053, 7.812, -8.562], [-1.559, 2.374, -8.479], [1.539, 5.5, -6.964], [3.042, 4.352, -6.911], [0.037, 4.348, -6.915], [-1.538, 5.374, -6.848], [-1.538, 6.503, -5.406], [-0.021, 7.607, -5.384], [-1.541, 2.196, -5.392], [0.021, 3.251, -5.389], [-3.079, 4.354, -3.848], [-1.539, 5.442, -3.848], [0.0, 4.354, -3.848], [1.539, 5.442, -3.848], [-1.539, 6.531, -2.309], [0.0, 7.619, -2.309], [-1.539, 2.177, -2.309], [0.0, 3.265, -2.309], [-3.079, 4.354, -0.77], [-1.539, 5.442, -0.77], [0.0, 4.354, -0.77], [1.539, 5.442, -0.77], [-1.539, 6.531, 0.77], [0.0, 7.619, 0.77], [-1.539, 2.177, 0.77], [0.0, 3.265, 0.77], [-3.079, 4.354, 2.309], [-1.539, 5.442, 2.309], [0.0, 4.354, 2.309], [1.539, 5.442, 2.309], [-1.539, 6.531, 3.848], [0.0, 7.619, 3.848], [-1.539, 2.177, 3.848], [0.0, 3.265, 3.848], [-3.079, 4.35, 5.396], [-1.54, 5.44, 5.392], [0.001, 4.353, 5.389], [1.541, 5.44, 5.383], [-1.537, 2.18, 6.913], [1.538, 2.17, 6.936], [0.003, 3.266, 6.933], [-0.001, 7.616, 6.945], [1.543, 5.437, 8.439], [-1.541, 5.424, 8.475], [0.006, 4.362, 8.471], [0.001, -0.018, 8.511], [-1.486, 2.192, 9.936], [0.026, 3.266, 9.99], [-1.552, 6.498, 10.014], [-0.032, 7.617, 10.054], [-1.469, 5.5, 11.594], [-0.029, 4.141, 11.691], [2.429, 5.011, 11.758], [0.251, 6.903, 12.266], [-1.78, 5.186, 13.766], [-0.655, 2.665, 13.834], [1.335, 4.385, 14.236], [0.257, 7.007, 15.774], [-0.608, 4.329, 16.191], [0.235, 1.669, 16.57], [1.325, 4.304, 18.092], [-0.695, 6.038, 18.442], [-1.79, 3.506, 18.665]]}, "structure_relaxed_in_r2scan": {"lattice_angstrom": [[3.079, 4.354, 0.0], [-3.079, 4.354, 0.0], [1.437, 0.57, 33.179]], "species": ["Zr", "Rh", "Zr", "Rh", "Rh", "Zr", "Zr", "C", "C", "Si", "C", "Si", "Si", "C", "Si", "C", "Si", "C", "Si", "C", "Si", "C", "Si", "C", "Si", "C", "Si", "C", "Si", "C", "Si", "C", "Si", "C", "Si", "C", "Si", "C", "Si", "C", "Si", "C", "Si", "C", "Si", "C", "Si", "Si", "C", "C", "C", "C", "Si", "Si", "Si", "C", "Si", "C", "C", "Si", "Rh", "Zr", "Zr", "Rh", "Zr", "Zr", "Rh", "Zr", "Zr", "Rh", "Zr"], "cartesian_positions_angstrom": [[1.868, 5.647, -12.929], [1.035, 3.135, -12.648], [-1.237, 4.71, -12.2], [0.142, 6.584, -11.055], [-0.274, 2.214, -10.453], [1.587, 4.16, -9.956], [-1.518, 5.284, -9.012], [-0.078, 3.516, -8.607], [0.061, 7.827, -8.56], [-1.577, 2.354, -8.485], [1.532, 5.497, -6.956], [3.036, 4.354, -6.906], [0.038, 4.343, -6.916], [-1.539, 5.375, -6.847], [-1.539, 6.506, -5.401], [-0.023, 7.61, -5.384], [-1.544, 2.197, -5.389], [0.017, 3.251, -5.391], [-3.079, 4.354, -3.848], [-1.539, 5.442, -3.848], [0.0, 4.354, -3.848], [1.539, 5.442, -3.848], [-1.539, 6.531, -2.309], [0.0, 7.619, -2.309], [-1.539, 2.177, -2.309], [0.0, 3.265, -2.309], [-3.079, 4.354, -0.77], [-1.539, 5.442, -0.77], [0.0, 4.354, -0.77], [1.539, 5.442, -0.77], [-1.539, 6.531, 0.77], [0.0, 7.619, 0.77], [-1.539, 2.177, 0.77], [0.0, 3.265, 0.77], [-3.079, 4.354, 2.309], [-1.539, 5.442, 2.309], [0.0, 4.354, 2.309], [1.539, 5.442, 2.309], [-1.539, 6.531, 3.848], [0.0, 7.619, 3.848], [-1.539, 2.177, 3.848], [0.0, 3.265, 3.848], [-3.08, 4.352, 5.396], [-1.539, 5.44, 5.392], [0.002, 4.354, 5.39], [1.54, 5.443, 5.38], [-1.54, 2.184, 6.91], [1.54, 2.17, 6.938], [0.004, 3.264, 6.931], [-0.003, 7.617, 6.941], [1.541, 5.44, 8.43], [-1.54, 5.423, 8.479], [0.009, 4.362, 8.467], [-0.002, -0.013, 8.508], [-1.488, 2.191, 9.931], [0.034, 3.267, 9.995], [-1.548, 6.499, 10.021], [-0.032, 7.629, 10.047], [-1.435, 5.494, 11.604], [0.007, 4.164, 11.673], [2.41, 5.042, 11.729], [0.256, 6.913, 12.235], [-1.755, 5.196, 13.755], [-0.638, 2.705, 13.809], [1.353, 4.397, 14.26], [0.281, 7.021, 15.741], [-0.629, 4.34, 16.182], [0.236, 1.678, 16.55], [1.308, 4.308, 18.082], [-0.741, 6.015, 18.471], [-1.814, 3.542, 18.662]]}}], "notes_on_the_results": {"notes": ["the search could add or remove atoms at the chemical potentials given, as if from a reservoir, and the interface energy includes what that gained; had the two crystals been their only source, with pure elements left over, the same cells would give 1.78 J/m², or less if those elements reacted in turn"]}, "run_times": ["structure search with the learned potential PET-MAD (71 atoms): 466 s on 16 vCPUs (AMD EPYC).", "r²SCAN relaxation in our DFT code (71 atoms): 78 s on 16 vCPUs (AMD EPYC).", "r²SCAN single point in our DFT code (71 atoms): 98 s on 16 vCPUs (AMD EPYC)."]}